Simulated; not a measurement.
{"formula": "SnF2", "space_group": "P4_12_12", "property": "effective masses", "method": {"name": "r²SCAN without spin–orbit coupling or phonons, as the bare bands' conductivity masses, averaged over each edge's carriers at 300 K", "program": "The DFT code and BoltzTraP2 26.3.1", "known_error": "In our tests against HSE06 with spin–orbit coupling, r²SCAN's mean masses were 8% off for the electrons of 12 semiconductors and 13% off for the holes of nine, which were mostly too light."}, "notes": ["A carrier's mass is the harmonic mean over directions.", "The distance to the next band is the least at one k-point, among the states within 0.1 eV of the edge.", "Spin–orbit coupling on its heavy atoms can change the masses markedly.", "The remaining notes are on the crystal's structure and ground state.", "A real form can lie above another if it is made at high pressure or temperature. DFT can also misrank two forms, as r²SCAN puts rutile above anatase, and hcp Co above bcc.", "The gap of a halide in r²SCAN is typically 25 to 35% too narrow, by our tests."], "values": {"electron_mass_mₑ": 0.71, "electron_masses_by_direction_mₑ": {"in the ab plane": 0.7, "along c": 0.75}, "electron_density_of_states_mass_mₑ": 1.4, "effective_density_of_conduction_states_at_300_K_per_cm3": 4.2e+19, "conduction_bottom_at": "M", "distance_to_the_next_conduction_band_eV": 0.0, "hole_mass_mₑ": 1.5, "hole_masses_by_direction_mₑ": {"in the ab plane": 1.6, "along c": 1.4}, "hole_density_of_states_mass_mₑ": 1.5, "effective_density_of_valence_states_at_300_K_per_cm3": 4.6e+19, "valence_top_at": "Γ", "distance_to_the_next_valence_band_eV": 0.66}, "structure": {"cell": {"a": 5.056, "c": 8.594}, "sites": [["Sn", "4a", 0.0024, 0.0024, 0], ["F", "8b", 0.1349, 0.2789, 0.6569]], "relaxed_in": "r²SCAN", "starting_structure": "a calculated one from the Materials Project"}, "ground_state": {"method": "r²SCAN", "program": "dft", "energy_above_hull_meV_per_atom": 8, "magnetic_order": "none"}, "notes_on_the_results": {"notes": ["Two bands meet at the conduction bottom.", "The remaining notes are on the crystal's structure and ground state.", "The crystal lies 8 meV per atom above another structure of this formula, one from our own calculations in space group Pbcn."]}, "run_times": {"this_property": ["r²SCAN single point with band energies (12 atoms, 75 k-points, bands at 39 k-points): 15 s on 4 vCPUs (AMD EPYC).", "r²SCAN single point with band energies, 5 runs (12 atoms, 75 k-points): from 7 s (bands at 198 k-points) to 14 s (bands at 320 k-points) on 16 vCPUs (AMD EPYC), summing to 55 s.", "BoltzTraP2, band interpolation and Boltzmann transport (12 atoms, 4 bands, 602 irreducible k-points): 15 s on 4 vCPUs (AMD EPYC).", "Together these used 17 vCPU-minutes."]}}